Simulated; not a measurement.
{"property": "binding of a point defect to a dislocation", "host": "Si", "host_structure": "diamond-cubic", "dislocation": "perfect screw dislocation", "burgers_vector": "1/2⟨110⟩, 3.85 Å long", "line": "⟨110⟩", "form": "glide set, reconstructed with a double period, which in r²SCAN lies 0.08 eV/Å above the lowest form found", "defect": "Ru in place of Si", "series": ["Substitutes for Si, and its vacancy, at the perfect screw dislocation (glide set) in Si, by defect", "Ru in place of Si at the dislocations of Si, by dislocation", "Substitutional Ru at the perfect screw dislocation (glide set) in diamond-cubic elements, by host"], "definition": "The defect's energy in the perfect crystal less that at its best place found at the core, each over the same cell without it, so that a positive value means attraction. The defect is defined by the atoms added and removed, and may take any shape. The main value has the Fermi level at the middle of each method's own gap, and on each side the charge that HSE06 makes stable there, among those found. The cores' own bands keep their filling.", "cell": "A periodic cell of 576 atoms, 15.4 Å long along the line, has two straight dislocations of opposite sign. Each lies 19 Å from the nearest other, and the cell was strained to cancel its mean stress, except along the line. They were begun undissociated, and the cell is too small for widely split partials. One dislocation takes the defect.", "method": "Plane-wave PAW DFT in our DFT code, at 0 K, with no vibrations or spin–orbit coupling. Every run has a cutoff of 330 eV (the middle of its fade, and below the program's default for many elements) and Gaussian smearing of 0.01 eV. r²SCAN relaxed the structures, at its own lattice. The values in HSE06 and a dielectric-dependent r²SCAN hybrid (8.5% exact exchange, which is 1/ε∞ in r²SCAN) are single points on those. Each supercell's energy follows our DFT code's search for lower electronic states, magnetic ones included. The reference is a perfect supercell of 576 atoms with the same length along the line. Forces are under 0.02 eV/Å, at the k-point (¼, ¼, ¼). Charged cells have Kumagai and Oba's correction, with r²SCAN's static permittivity (a mean of 11.7), and the two cells are aligned by the potential at the atoms farthest from the cores. A charge counts only where our own test finds its carriers bound to the defect, and not spread through the cell or along a core. A carrier that only a hybrid's own relaxation would trap is missed.", "search": "At the core the learned potential PET-MAD made 63 relaxations, from unlike sites and from random leaps. At each charge of the main search another learned potential relaxed 43 starts. DFT relaxed 17 structures: the lowest of those and some sites picked for their strain or bonding, and at other charges its own lowest and some with a bond opened. The perfect crystal was searched likewise, with 4 in DFT.", "known_errors": "This kind of calculation missed its small check against measurements. In Si, r²SCAN binds neutral O 44% and neutral B 90% more strongly than measured, and neutral Au 53% more weakly, though measurements average over sites. A weaker check of sites, mostly against images of nitride alloys, passed with 9 of 10: in eight cases in GaN, AlN and diamond (four from one experiment) r²SCAN puts the solute on the observed side of the core, as its size alone would, and in GaN it picks the dislocation that gathers more Al, but not the one that gathers more Mg. Binding energies in other hosts, and the charge levels, are unchecked. In 15 repeats, a cell with 1.8 times the atoms changed r²SCAN's binding by 0.025 eV (3%) on average, and by up to 0.08 eV (20%) for a charged dopant in GaAs. In 5, a longer line changed it by 0.016 eV (1%) on average. In 29 random cases, two searches from different seeds, one twice as wide and neither with exchanges of atoms, gave main values within 0.05 eV in 25. For a vacancy and an interstitial in SiC they differed by 0.6 and 0.7 eV (19 and 66%). In 6 cases the energy at some charge differed by over 0.1 eV, so the other charges and the levels are less sure. On 67 bindings in 14 semiconductors, r²SCAN in VASP differed by 0.024 eV (2%) on average, and at most by 0.18 eV (43%), for Cu in InP. That leaves out five in which VASP ended in another spin state, and those in which it gave no value. In 58 tests of r²SCAN, PBEsol and RPBE on small cells, these settings gave forces within 0.5% of those at 600 eV with the default cores.", "charge": {"at_the_core": 0, "in_the_perfect_crystal": 0}, "binding_energy_eV": {"r²SCAN": 0.16, "HSE06": 0.31, "dielectric-dependent r²SCAN hybrid": 0.18}, "agreement": "All find attraction. They span 0.15 eV, or 69% of their mean size.", "by_charge": {"+2": {"r²SCAN at the core": "leaves holes in a band", "r²SCAN in the perfect crystal": "leaves holes in a band"}, "0": {"r²SCAN at the core": "5 Si at 2.33–2.58 Å, 0.0 μB", "r²SCAN in the perfect crystal": "4 Si at 2.31 Å, 0.0 μB", "binding_eV": {"r²SCAN": 0.16, "HSE06": 0.31}}, "−1": {"r²SCAN at the core": "4 Si at 2.27–2.48 Å, 1.0 μB", "r²SCAN in the perfect crystal": "not calculated"}, "−2": {"r²SCAN at the core": "5 Si at 2.19–2.61 Å, 0.0 μB", "r²SCAN in the perfect crystal": "leaves electrons in a band"}}, "charge_levels": {"about": "Transitions between the charges that count, in eV above the perfect crystal's valence edge, so with no shallow, hydrogen-like ones. HSE06 has only the charges that r²SCAN makes stable in or near its gap, at the core or in the crystal. The core's are given only within the window in which the clean core stays neutral, as judged by the clean array's bands and by opening a bond to trap two carriers.", "r²SCAN": {"crystal's_gap": 0.77, "in_the_perfect_crystal": "none found", "window": [0.21, 0.57], "at_the_core": {"0/−1": 0.39, "−1/−2": 0.5}, "binding_eV_with_the_Fermi_level_at_the_window's_ends": [0.16, 0.42]}, "HSE06": {"crystal's_gap": 1.15, "in_the_perfect_crystal": "none found", "window": [0.22, 0.95], "at_the_core": {"0/−1": 0.63, "−1/−2": 0.71}, "binding_eV_with_the_Fermi_level_at_the_window's_ends": [0.31, 0.87]}}, "by_place": {"about": "r²SCAN's binding at each unlike place that it relaxed, with the charge 0 there and in the perfect crystal. It leaves out 1 where the defect didn't hold that charge or the other dislocation changed, which may be lower.", "columns": ["x from the core's middle (Å)", "y", "the clean site's volume (% over the crystal's)", "nearest atoms", "binding (eV)"], "rows": [[2.8, 2.1, 1.9, "5 Si at 2.33–2.58 Å", 0.16], [1.0, 3.3, 1.9, "5 Si at 2.32–2.57 Å", 0.15], [-4.0, 0.4, -3.7, "4 Si at 2.27–2.35 Å", 0.08], [-9.4, -9.8, 0.1, "4 Si at 2.31–2.32 Å", 0.02, "between the dislocations"], [0.5, -0.6, 4.5, "4 Si at 2.26–2.49 Å", -0.06], [0.6, -2.7, 4.9, "4 Si at 2.31–2.38 Å", -0.15]]}, "structures_in_r²SCAN": {"about": "Of the main states. Atoms are given in Å from the guest, with z along the line, and at the core y normal to {111}. The crystal's nearest neighbours are 2.36 Å apart. A Löwdin charge depends on its basis, and suits only a comparison of the two places.", "clean_core": {"period_ang": 7.7, "in_7.70_ang_of_line": {"rings_of_3_4_5_or_7_atoms": {"5": 4, "7": 8}, "atoms_without_their_four_usual_neighbours": {}}, "shortest_and_longest_bonds_ang": {"Si–Si": [2.29, 2.52]}, "least_and_greatest_bond_angle_deg": [92, 126]}, "at_the_core": {"ang_from_the_core's_middle": 3.4, "clean_site's_Voronoi_volume_percent_over_the_crystal's": 1.9, "clean_site's_neighbours": {"Si": 4}, "electron's_potential_energy_at_the_clean_site_over_the_far_atoms'_eV": -0.13, "nearest_atoms": "5 Si at 2.33–2.58 Å", "ang_off_its_site": 0.82, "host_atoms_that_moved_over_0.3_bonds": 0, "Lowdin_charge_e": 0.12, "moment_added_to_the_cell_muB": 0.0, "atoms": ["Ru 0.00 0.00 0.00", "Si -0.01 -1.72 -1.57", "Si 1.94 1.23 -0.62", "Si -0.96 1.14 -1.88", "Si -1.24 1.54 1.45", "Si 1.18 -2.22 0.59", "Si 0.14 -1.59 2.68", "Si -0.05 0.71 3.27", "Si 3.32 0.67 1.18", "Si -3.34 0.67 -1.62", "Si 3.45 -1.67 0.83", "Si -3.57 -1.55 -0.80", "Si -2.07 -2.66 -2.26", "Si -3.43 0.82 2.05", "Si 2.20 1.44 3.18", "Si -3.54 -1.49 1.72", "Si 3.27 0.61 -2.61", "Si 2.11 3.64 -0.52"]}, "in_the_perfect_crystal": {"nearest_atoms": "4 Si at 2.31 Å", "ang_off_its_site": 0.0, "host_atoms_that_moved_over_0.3_bonds": 0, "Lowdin_charge_e": 0.07, "moment_added_to_the_cell_muB": 0.0, "relaxation_volume_from_the_cell's_pressure_ang3": -2.9, "atoms": ["Ru 0.00 0.00 0.00", "Si 0.00 2.31 0.00", "Si 1.09 -0.77 1.89", "Si 1.09 -0.77 -1.89", "Si -2.18 -0.77 0.00", "Si 3.33 0.00 1.91", "Si -3.32 0.00 1.92", "Si 1.10 -3.14 1.91", "Si 2.22 3.13 0.00", "Si -1.11 3.13 1.92", "Si 3.33 0.00 -1.92", "Si -0.01 0.00 3.84", "Si -2.21 -3.14 0.00", "Si 1.10 -3.14 -1.92", "Si -1.11 3.13 -1.93", "Si -3.32 0.00 -1.93", "Si -0.01 0.00 -3.84"]}}, "run_times": ["r²SCAN relaxation of the host alone in the dipole's cell, with a search for lower electronic states, in our DFT code (576 atoms): 301 s on 32 vCPUs (AMD EPYC).", "a search of a defect's sites and shapes, with the learned potential PET-MAD, 2 runs (576 atoms): 364 to 403 s each on 16 vCPUs (AMD EPYC).", "r²SCAN relaxation of the defect in the dipole's cell, with a search for lower electronic states, in our DFT code, 17 runs (576 atoms): 45 to 97 s each on one H100.", "relaxations with a learned potential, and not DFT, 7 runs (576 atoms): 5 to 20 s each on one shared H100.", "HSE06 single point of the defect in the dipole's cell, with a search for lower electronic states, in our DFT code, 3 runs (576 atoms): 57 to 96 s each on one H100.", "HSE06 single point of the host alone in the dipole's cell, with a search for lower electronic states, in our DFT code (576 atoms): 44 s on one H200.", "r²SCAN relaxation of carriers that the clean core traps, in the dipole's cell, with a search for lower electronic states, in our DFT code, 2 runs (576 atoms): 362 to 719 s each on 32 vCPUs (AMD EPYC).", "dielectric-dependent r²SCAN hybrid single point of the defect in the dipole's cell, with a search for lower electronic states, in our DFT code (576 atoms): 81 s on one H100.", "dielectric-dependent r²SCAN hybrid single point of the host alone in the dipole's cell, with a search for lower electronic states, in our DFT code (576 atoms): 59 s on one H200.", "r²SCAN relaxation of the host alone in the perfect supercell, with a search for lower electronic states, in our DFT code (576 atoms): 321 s on 32 vCPUs (AMD EPYC).", "r²SCAN relaxation of the defect in the perfect supercell, with a search for lower electronic states, in our DFT code, 4 runs (576 atoms): 43 to 57 s each on one H100.", "HSE06 single point of the defect in the perfect supercell, with a search for lower electronic states, in our DFT code (576 atoms): 58 s on one H100.", "HSE06 single point of the host alone in the perfect supercell, with a search for lower electronic states, in our DFT code (576 atoms): 47 s on one H100.", "dielectric-dependent r²SCAN hybrid single point of the defect in the perfect supercell, with a search for lower electronic states, in our DFT code (576 atoms): 72 s on one H100.", "dielectric-dependent r²SCAN hybrid single point of the host alone in the perfect supercell, with a search for lower electronic states, in our DFT code (576 atoms): 56 s on one H200."]}